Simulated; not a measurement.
{"formula": "La11Fe4Ge6", "space_group": "C2/m", "property": "magnetic ground state among collinear orders", "method": {"name": "r²SCAN", "program": "dft", "known_error": "On metals of V to Ni other than oxides and halides in our tests, it told rightly whether a magnet has a net moment or is an antiferromagnet in 82 of 96, made strong magnets' net moments 14% too large on average, and gave moments to 13 of 22 that have no magnetic order. Its competing phases and elements may have used any of our builds. Put on one zero, their energies agreed within 0.13 meV per atom in nine of ten, but about one magnetic run in fifty ended in another state."}, "notes": ["The moments are spins alone, and a site's is that within a sphere whose radius is about 0.4 of its atom's shortest bond.", "A label such as La1 counts that element's sites, in the structure's order.", "The polarisation is averaged over about 0.1 eV.", "Moments that are too large can reverse the polarisation's sign, as they do in iron.", "r²SCAN puts the magnetic metals Cr, Fe and Co too low in energy beside many of their compounds, so one that has been made can seem unstable, most of all where that element is among its competing phases.", "In our tests r²SCAN made most magnetic metals' net moments too large, a few by over half. A weak moment can be several times too large, and even a large one may not be real."], "caution": "Some of these results are doubtful; see the notes after them.", "structure": {"cell": {"a": 18.674, "b": 4.41, "c": 14.311, "beta": 105.45}, "sites": [["La", "2a", 0, 0, 0], ["La", "4i", 0.0964, 0, 0.2832], ["La", "4i", 0.1379, 0, 0.8468], ["La", "4i", 0.2195, 0, 0.603], ["La", "4i", 0.3414, 0, 0.8971], ["La", "4i", 0.4504, 0, 0.37], ["Fe", "4i", 0.0579, 0, 0.4781], ["Fe", "4i", 0.2476, 0, 0.041], ["Ge", "4i", 0.2646, 0, 0.2314], ["Ge", "4i", 0.3735, 0, 0.5454], ["Ge", "4i", 0.4885, 0, 0.1505]], "relaxed_in": "r²SCAN", "starting_structure": "a guess, made by putting other elements into another crystal's structure, and relaxing or resizing it with learned potentials"}, "values": {"magnetic_order": "ferrimagnetic", "kind_of_order_is_decided_in_this_method": true, "net_moment_μB_per_formula_unit": 2.18, "magnetisation_T": 0.045, "site_moments_μB": {"La1": 0.09, "La2": 0.16, "La3": -0.1, "La4": 0.12, "La5": -0.05, "La6": 0.23, "Fe1": -2.71, "Fe2": 2.83, "Ge2": -0.04}, "spin_polarisation_at_fermi_level_percent": 38, "list_of_orders": [{"order": "the ground state's order (spins opposed in none of the Fe1–Fe1 pairs at 2.42 Å, none of the Fe2–Fe2 pairs at 2.53 Å, all of the Fe1–Fe2 pairs at 7.18 Å and none of the Fe1–Fe1 pairs at 7.37 Å)", "energy_meV_per_magnetic_atom": -15.3}, {"order": "parallel spins", "energy_meV_per_magnetic_atom": 0}, {"order": "spins opposed in none of the Fe1–Fe1 pairs at 2.42 Å, none of the Fe2–Fe2 pairs at 2.53 Å, none of the Fe1–Fe2 pairs at 7.18 Å and all of the Fe1–Fe1 pairs at 7.37 Å", "energy_meV_per_magnetic_atom": 7.1}, {"order": "spins opposed in all of the Fe1–Fe1 pairs at 2.42 Å, none of the Fe2–Fe2 pairs at 2.53 Å, all of the Fe1–Fe2 pairs at 7.18 Å and none of the Fe1–Fe1 pairs at 7.37 Å", "energy_meV_per_magnetic_atom": 115}]}, "ground_state": {"method": "r²SCAN", "program": "dft", "energy_above_hull_meV_per_atom": 85}, "notes_on_the_results": {"notes": ["By their coarse meshes of k-points, the list's energies can be several meV off.", "Spins are parallel out to 6.72 Å, and opposed in all of the Fe1–Fe2 pairs at 7.22 Å and in none of the Fe1–Fe1 pairs at 7.37 Å.", "This is the lowest state found from 21 collinear starts. The list's distances and energies, per Fe, are from rougher runs with fewer k-points, on the structure relaxed from parallel spins. With the two compared states relaxed and with the full k-points, this state lies 19.3 meV per Fe below parallel spins. The list leaves out further states, from +19.2 up."]}}